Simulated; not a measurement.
{"formula": "Be2SeS", "space_group": "I-42d", "property": "effective masses", "method": {"name": "r²SCAN without spin–orbit coupling or phonons, as the bare bands' conductivity masses, averaged over each edge's carriers at 300 K", "program": "The DFT code and BoltzTraP2 26.3.1", "known_error": "In our tests against HSE06 with spin–orbit coupling, r²SCAN's mean masses were 8% off for the electrons of 12 semiconductors and 13% off for the holes of nine, which were mostly too light."}, "notes": ["A carrier's mass is the harmonic mean over directions.", "The distance to the next band is the least at one k-point, among the states within 0.1 eV of the edge.", "The remaining notes are on the crystal's structure and ground state.", "The gap in r²SCAN is typically 20 to 30% too narrow, by our tests."], "structure": {"cell": {"a": 5.015, "c": 10.023}, "sites": [["Be", "8d", 0.268, 0.25, 0.125], ["Se", "4a", 0, 0, 0], ["S", "4b", 0, 0, 0.5]], "relaxed_in": "r²SCAN", "starting_structure": "a calculated one from the Alexandria database"}, "values": {"electron_mass_mₑ": 0.37, "electron_masses_by_direction_mₑ": {"in the ab plane": 0.35, "along c": 0.39}, "electron_density_of_states_mass_mₑ": 0.73, "effective_density_of_conduction_states_at_300_K_per_cm3": 1.6e+19, "conduction_bottom_at": "Γ", "distance_to_the_next_conduction_band_eV": 0.0, "hole_mass_mₑ": 0.68, "hole_masses_by_direction_mₑ": {"in the ab plane": 0.68, "along c": 0.67}, "hole_density_of_states_mass_mₑ": 1.2, "effective_density_of_valence_states_at_300_K_per_cm3": 3.3e+19, "valence_top_at": "Γ", "distance_to_the_next_valence_band_eV": 0.0}, "ground_state": {"method": "r²SCAN", "program": "dft", "energy_above_hull_meV_per_atom": 10, "magnetic_order": "none"}, "run_times": {"this_property": ["r²SCAN single point with band energies, 2 runs (8 atoms, 75 k-points): 9 s (bands at 48 k-points) and 24 s (bands at 176 k-points) on 4 vCPUs (Intel Xeon).", "r²SCAN single point with band energies, 4 runs (8 atoms, 75 k-points): from 5 s (bands at 320 k-points) to 12 s (bands at 250 k-points) on 16 vCPUs, summing to 30 s.", "BoltzTraP2, band interpolation and Boltzmann transport (8 atoms, 5 bands, 692 irreducible k-points): 36 s on 4 vCPUs (AMD EPYC).", "Together these used 13 vCPU-minutes."]}}